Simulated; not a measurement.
{"reaction": "Zr(NMe2)2(OiPr)2 → Zr(NMe2)2(OiPr) + OiPr", "what": "Loss of OiPr from bis(dimethylamido)diisopropoxozirconium as a radical, in the gas", "ligands": {"NMe2": "dimethylamido", "OiPr": "isopropoxo"}, "about": "Each species is calculated as one uncharged molecule in vacuum, in its lowest form found, whatever its form in a real solid, liquid or vapour. Molecules are chosen to fill series, and some have never been made.", "series": ["Loss of OiPr from M(NMe2)2(OiPr)2 as a radical, in the gas", "Loss of X from Zr(NMe2)2X2 as a radical, in the gas", "Loss of OiPr from Zr(OiPr)2Z2 as a radical, in the gas", "Loss of OiPr from Zr(OiPr)ₙ(NMe2)₄₋ₙ as a radical, in the gas"], "method": {"program": "The DFT code, in Gaussian basis sets, with all electrons and scalar relativity (X2C).", "structures": "Shapes, conformers and spins were searched with the learned potential OrbMol-v2. The lowest few of each spin were then relaxed in PBE0-D3(BJ), which also gave the harmonic vibrations. That used x2c-TZVPPall on C and H, and the energies' basis on other atoms.", "energies": "Single points on those structures, each with a search for lower electronic states, in x2c-TZVPPall (quadruple zeta from K on) with added diffuse functions, and with no counterpoise correction. Open shells are unrestricted, and so is a singlet where that lowers it. Each species has the spin that is lowest in ωB97M-V, which is the main method. ωB97M(2) is a double hybrid. Its second-order term can fail badly for a partly filled d shell, above all in the first row.", "CCSD(T)": "On restricted Hartree–Fock orbitals, in x2c-TZVPPall, plus MP2's change on going to x2c-QZVPPall with added diffuse functions. Hf to Hg instead have cc-pwCVTZ-PP and cc-pwCVQZ-PP, with core potentials. The valence is correlated, with any shells just under it, and the rest is frozen. It isn't extrapolated to a complete basis.", "thermal_terms": "An ideal gas at 1 bar, of rigid rotors with PBE0-D3(BJ)'s unscaled harmonic vibrations. The entropy of modes under about 100 cm⁻¹ is damped by Grimme's formula. Only one conformer counts, so entropies and free energies of floppy molecules are rough. All the methods share these terms, and the spin–orbit shift.", "charges_and_bond_orders": "Intrinsic charges and spin populations come from the DFT code's own form of intrinsic atomic orbitals, and bond orders are Wiberg–Mayer indices in similar orbitals.", "spin_orbit_coupling": "Its shift is that of self-consistent two-component PBE0, in a triple-zeta basis with spin–orbit core potentials on heavy atoms. A light degenerate radical has its first-order lowering instead, and a free F, Cl or Br atom has its hydride's shift plus that lowering (an atom's from the DFT code's built-in PBE atom)."}, "check_against_measurements": "This reaction counts as unchecked, as the check had too few cases like it. On 30 measured transition metals' bond enthalpies (nearly all to F, Cl or methyl, and none of them to Zr or Hf), ωB97M-V is off by a mean of 18 kJ/mol (4.8%), and passes the marks that were set beforehand.", "check_of_the_search": "Of 139 random reactions that were searched again, with 2.5 times the effort and other random starts, 0 of 263 species and 2 of 32 saddles came out over 4 kJ/mol lower. The largest fall in a barrier was 41 kJ/mol (13%). The reaction enthalpies moved by a mean of 0.1 kJ/mol (0.04%). That leaves out 1 whose repeat hadn't ended.", "products_less_reactants": {"enthalpy_at_298_K_kJ_per_mol": {"ωB97M-V": 487.1, "PBE0-D3(BJ)": 466.1, "r²SCAN-D4": 461.1, "ωB97M(2)": 489.2, "CCSD(T)": 492.1}, "agreement": "The 5 values agree on its sign. They span 31 kJ/mol, or 6% of ωB97M-V's.", "its_parts_kJ_per_mol": {"ωB97M-V electronic energy": 496.5, "spin–orbit shift": -0.1, "PBE0-D3(BJ) zero-point energy": -9.1, "heating to 298 K": -0.2}, "PBE0-D3(BJ)_entropy_at_298_K_J_per_mol_K": 186, "ωB97M-V_Gibbs_energy_at_1_bar_kJ_per_mol": {"298 K": 432, "500 K": 391, "700 K": 351}, "D3(BJ)_dispersion's_part_of_PBE0's_value_kJ_per_mol": 19.7}, "the_broken_bond_in_PBE0-D3(BJ)": {"ligand": "OiPr", "distances_Å": {"Zr–O": 1.938}, "bond_order": 0.96, "relaxed_force_constant_N_per_m": 328, "ligand's_intrinsic_charge_e": -0.39, "ligand's_Bader_charge_e": -0.66, "electronic_energy_to_part_the_unrelaxed_fragments_kJ_per_mol": 509, "their_relaxation_afterwards_kJ_per_mol": {"the rest": -29, "the ligand": -5}}, "ceilings_on_the_rate": {"method": "A rough ceiling, as no path was searched: the equilibrium constant, times the rate at which the two products would rejoin if every collision of hard spheres 5 Å across did so, and at most kT/h. A barrier to rejoining, a change of spin or the need to line up makes the real rate lower, perhaps by powers of ten. It's the forward rate alone, in the high-pressure limit, so a small molecule at a reactor's pressure can be far slower, and a surface far faster. The rates aren't checked against measurements, and an error of 10 kJ/mol changes one 8-fold at 300 °C. The methods share their entropies, whose error can be tenfold too, and isn't in the spread.", "200 °C": {"log10_of_the_rate_per_s": {"ωB97M-V": -34.1, "PBE0-D3(BJ)": -31.8, "r²SCAN-D4": -31.2, "ωB97M(2)": -34.3, "CCSD(T)": -34.6}, "spread_across_methods_in_powers_of_ten": 3.4, "in_ωB97M-V": {"set_by": "the products' parting", "ΔH_kJ_per_mol": 485, "log10_of_the_prefactor_of_exp(−ΔH/RT)_per_s": 19.5}}, "300 °C": {"log10_of_the_rate_per_s": {"ωB97M-V": -24.6, "PBE0-D3(BJ)": -22.7, "r²SCAN-D4": -22.3, "ωB97M(2)": -24.8, "CCSD(T)": -25.1}, "spread_across_methods_in_powers_of_ten": 2.8, "in_ωB97M-V": {"set_by": "the products' parting", "ΔH_kJ_per_mol": 484, "log10_of_the_prefactor_of_exp(−ΔH/RT)_per_s": 19.5}}, "400 °C": {"log10_of_the_rate_per_s": {"ωB97M-V": -18.0, "PBE0-D3(BJ)": -16.4, "r²SCAN-D4": -16.0, "ωB97M(2)": -18.2, "CCSD(T)": -18.4}, "spread_across_methods_in_powers_of_ten": 2.4, "in_ωB97M-V": {"set_by": "the products' parting", "ΔH_kJ_per_mol": 483, "log10_of_the_prefactor_of_exp(−ΔH/RT)_per_s": 19.4}}}, "species": [{"species": "Zr(NMe2)2(OiPr)2", "name": "bis(dimethylamido)diisopropoxozirconium", "formula": "C10H26N2O2Zr", "spin": "singlet", "starts_relaxed": {"by the learned potential": 48, "by DFT, until clearly higher": 2}, "in_PBE0-D3(BJ)": {"bonds_to_the_centre": [{"ligand": "NMe2", "count": 1, "distances_Å": {"Zr–N": 2.039}, "bond_order": 0.97, "relaxed_force_constant_N_per_m": 290, "ligand's_intrinsic_charge_e": -0.33}, {"ligand": "NMe2", "count": 1, "distances_Å": {"Zr–N": 2.05}, "bond_order": 0.92, "relaxed_force_constant_N_per_m": 283, "ligand's_intrinsic_charge_e": -0.37}, {"ligand": "OiPr", "count": 2, "distances_Å": {"Zr–O": 1.938}, "bond_order": 0.96, "relaxed_force_constant_N_per_m": 328, "ligand's_intrinsic_charge_e": -0.39}], "angles_degrees": {"N–Zr–N": [106], "N–Zr–O": [108, 109, 110, 112], "O–Zr–O": [113]}, "centre's_charge_e": {"intrinsic": 1.49, "Bader": 2.51}, "dipole_moment_D": 0.29, "highest_filled_level_eV": -5.87, "orbital_gap_eV": 5.58, "zero_point_energy_kJ_per_mol": 939.5, "entropy_at_298_K_J_per_mol_K": 684, "strongest_harmonic_infrared_bands_[cm⁻¹,km/mol]": [[1199, 462], [1224, 284], [2959, 269], [2969, 225], [2992, 216]], "atoms_Å": "Zr 0.000 0.000 0.000; C 2.234 0.031 2.215; N 1.839 -0.218 0.854; C 2.946 -0.603 0.015; H 2.667 -0.865 2.682; H 2.989 0.828 2.283; H 1.374 0.337 2.815; H 3.417 -1.533 0.365; H 3.728 0.170 -0.018; H 2.616 -0.775 -1.015; C -1.891 -2.058 -1.099; N -0.681 -1.904 -0.332; C -0.139 -3.167 0.090; H -2.283 -1.085 -1.419; H -1.729 -2.651 -2.011; H -2.687 -2.554 -0.523; H -0.844 -3.723 0.727; H 0.779 -3.017 0.662; H 0.099 -3.816 -0.766; C -2.398 0.213 3.176; C -2.338 1.142 1.978; C -3.550 0.983 1.078; O -1.166 0.906 1.255; H -3.286 0.409 3.781; H -2.431 -0.826 2.840; H -1.516 0.343 3.805; H -2.305 2.180 2.338; H -3.472 1.642 0.212; H -3.621 -0.049 0.724; H -4.471 1.225 1.613; C 1.516 1.008 -3.634; C 0.163 1.345 -3.034; C -0.976 0.749 -3.840; O 0.103 0.895 -1.716; H 2.318 1.433 -3.029; H 1.604 1.400 -4.649; H 1.649 -0.076 -3.671; H 0.049 2.438 -3.025; H -0.968 1.124 -4.866; H -1.937 1.004 -3.389; H -0.886 -0.339 -3.868"}}, {"species": "Zr(NMe2)2(OiPr)", "name": "bis(dimethylamido)(isopropoxo)zirconium", "formula": "C7H19N2OZr", "spin": "doublet", "⟨S²⟩_in_ωB97M-V": 0.752, "starts_relaxed": {"by the learned potential": 32, "by DFT, until clearly higher": 2}, "in_PBE0-D3(BJ)": {"bonds_to_the_centre": [{"ligand": "NMe2", "count": 2, "distances_Å": {"Zr–N": 2.037}, "bond_order": 1.01, "relaxed_force_constant_N_per_m": 269, "ligand's_intrinsic_charge_e": -0.32}, {"ligand": "OiPr", "count": 1, "distances_Å": {"Zr–O": 1.923}, "bond_order": 1.02, "relaxed_force_constant_N_per_m": 350, "ligand's_intrinsic_charge_e": -0.37}], "angles_degrees": {"N–Zr–N": [123], "N–Zr–O": [116, 121]}, "centre's_charge_e": {"intrinsic": 1.04, "Bader": 1.89}, "centre's_intrinsic_spin_population": 1.06, "dipole_moment_D": 0.22, "highest_filled_level_eV": -4.0, "orbital_gap_eV": 3.06, "zero_point_energy_kJ_per_mol": 682.4, "entropy_at_298_K_J_per_mol_K": 570, "strongest_harmonic_infrared_bands_[cm⁻¹,km/mol]": [[985, 211], [1208, 199], [1216, 314], [2972, 481], [3009, 155]], "atoms_Å": "Zr 0.000 0.000 0.000; C 0.040 -1.906 2.454; N -0.020 -0.555 1.960; C -0.100 0.407 3.033; H 0.098 -2.626 1.633; H -0.848 -2.162 3.049; H 0.921 -2.068 3.091; H 0.773 0.346 3.697; H -0.995 0.249 3.651; H -0.146 1.425 2.639; C 0.219 -2.776 -1.486; N 0.138 -1.340 -1.537; C 0.165 -0.853 -2.896; H -0.621 -3.249 -2.014; H 0.199 -3.137 -0.455; H 1.147 -3.147 -1.945; H 1.091 -1.141 -3.413; H -0.677 -1.245 -3.485; H 0.102 0.239 -2.924; C -0.068 3.254 -2.310; C -0.098 3.213 -0.794; C 1.075 3.956 -0.183; O -0.103 1.890 -0.343; H -0.113 4.283 -2.673; H -0.917 2.708 -2.725; H 0.854 2.799 -2.681; H -1.029 3.684 -0.450; H 2.015 3.506 -0.510; H 1.069 5.006 -0.483; H 1.032 3.907 0.906"}}, {"species": "OiPr", "name": "isopropoxyl radical", "formula": "C3H7O", "smiles": "CC(C)[O]", "spin": "doublet", "⟨S²⟩_in_ωB97M-V": 0.754}], "run_times": ["search over shapes, conformers and spins, with the learned potential OrbMol-v2, 3 runs (11 to 41 atoms): 14 to 741 s each on 4 vCPUs (AMD EPYC).", "PBE0-D3(BJ) relaxations and vibrations, in the DFT code, 2 runs (30 to 41 atoms): 806 to 1,045 s each on 16 vCPUs (AMD EPYC).", "single points in four functionals, with PBE0's charges and bond orders, in the DFT code, 2 runs (30 to 41 atoms): 396 to 419 s each on 16 vCPUs (AMD EPYC).", "PBE0-D3(BJ) relaxations and vibrations, in the DFT code (11 atoms): 35 s on 4 vCPUs (AMD EPYC).", "single points in four functionals, with PBE0's charges and bond orders, in the DFT code (11 atoms): 49 s on 4 vCPUs (AMD EPYC).", "PBE0 single points without and with spin–orbit coupling, in the DFT code (41 atoms): 42 s on 16 vCPUs (AMD EPYC).", "CCSD(T) in a triple-zeta basis, and MP2 in a quadruple-zeta one, in the DFT code, 2 runs (30 to 41 atoms): 125 to 180 s each on one H200.", "PBE0 single points without and with spin–orbit coupling, in the DFT code (30 atoms): 462 s on 8 vCPUs (AMD EPYC).", "PBE0 single points without and with spin–orbit coupling, in the DFT code (11 atoms): 33 s on 4 vCPUs (AMD EPYC).", "CCSD(T) in a triple-zeta basis, and MP2 in a quadruple-zeta one, in the DFT code (11 atoms): 95 s on 8 vCPUs (AMD EPYC).", "PBE0-D3(BJ) single points of the two unrelaxed fragments, in the DFT code (30 atoms): 44 s on 16 vCPUs (AMD EPYC)."]}